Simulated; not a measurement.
{"formula": "Y3Ag3Ga8", "space_group": "Immm", "property": "surface energy and work function", "of": {"face": "(1 0 0)", "termination": "Y3Ag3Ga8, with Y3Ag3Ga8 at 2.14 Å beneath it as cut"}, "method": {"name": "r²SCAN on a slab", "program": "dft", "known_error": "In our r²SCAN tests, work functions were 0.2 eV too low on average and up to 0.7 (37 faces of 16 crystals), and five elements' mean surface energies within 21% of measurement; compounds' are untested."}, "notes": ["The surface stress is rough: in our test on one face of a metal, it went from 0.8 to 1.9 N/m with the mesh and the thickness.", "The cut breaks 19.5 Y–Ga (3.07 to 3.22 Å), 6.5 Ag–Ga (2.83 Å), 6.5 Ga–Ga (2.58 Å), 6.5 Y–Ag (3.35 to 3.58 Å) and 3.3 Ag–Ag (2.85 Å) bonds per nm², for the two new faces together.", "The slab is bare and stoichiometric. A learned potential (PET-OMat) chose its cut and starting positions, from which r²SCAN relaxed it. A reconstruction may have been missed, and no other thickness was tried."], "values": {"surface_energy_J_per_m2": 1.12, "work_function_eV": 4.28, "tensile_surface_stress_averaged_over_directions_N_per_m": 2.6, "outer_atoms_move_out_from_slab_middle_A": {"Ga": 0.19, "Ag": -0.05, "Y": {"least": -0.18, "greatest": -0.01}}}, "structure": {"cell": {"a": 4.278, "b": 9.511, "c": 12.927}, "sites": [["Y", "2a", 0, 0, 0], ["Y", "4i", 0, 0, 0.3011], ["Ag", "2d", 0.5, 0, 0.5], ["Ag", "4h", 0, 0.1977, 0.5], ["Ga", "8l", 0, 0.2808, 0.143], ["Ga", "8l", 0, 0.3692, 0.3407]], "relaxed_in": "r²SCAN", "starting_structure": "a calculated one from the Materials Project", "slab": {"atoms": 70, "thickness_A": 10.7, "surface_cell": {"a": 9.51, "b": 12.93, "gamma": 90.0}}}, "ground_state": {"method": "r²SCAN", "program": "dft", "energy_above_hull_meV_per_atom": 1, "magnetic_order": "none"}, "run_times": {"this_property": ["The learned potential PET-OMat, first guess at the structure, which DFT may not use (14 atoms): 10 s on 4 vCPUs (AMD EPYC).", "The learned potential PET-OMat, screening and relaxations of candidate slabs, 3 runs (at most 112 atoms): from 32 s (1 face) to 4.2 min (13 faces) on 16 vCPUs, summing to 5.9 min.", "r²SCAN relaxation in a fixed cell, 2 runs (70 atoms, cell with vacuum): 6 s (12 k-points, 6 steps) and 7 s (15 k-points, 5 steps) on one H100 GPU.", "r²SCAN relaxation in a fixed cell, 2 runs (cell with vacuum, 6 steps): 56 s (28 atoms, 45 k-points) and 3.2 min (56 atoms, 25 k-points) on 16 vCPUs (AMD EPYC).", "r²SCAN single point, 5 runs: from 91 s (28 atoms, 91 k-points, cell with vacuum) to 3.3 min (56 atoms, 49 k-points, cell with vacuum) on 16 vCPUs (AMD EPYC), summing to 10 min.", "r²SCAN single point, 3 runs: from 2.6 min (14 atoms, 910 k-points) to 4.5 min (70 atoms, 30 k-points, cell with vacuum) on 4 vCPUs (Intel Xeon), summing to 11 min.", "Together these used 6.1 vCPU-hours and 12 s of an H100.", "These runs were for 4 cuts of its faces together."]}}